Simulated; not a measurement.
{"formula": "CaIrO3", "space_group": "Cmcm", "property": "a calculation that gave no result", "of": {"calculation": "the Boltzmann equation for a magnet"}, "method": {"name": "An attempt at harmonic phonons and their coupling to each spin's electrons by linear response in PBEsol, without spin–orbit coupling, and then at the Boltzmann equation", "program": "dft"}, "notes": ["The remaining notes are on the crystal's structure and ground state.", "Without a U, r²SCAN can turn an insulating oxide or halide with moments into a metal.", "The magnetic orders were compared without spin–orbit coupling, which is strong on Ir, and can change which is lowest.", "r²SCAN can give a metal moments that are too large, or that the real one lacks, and can choose the wrong order."], "caution": "The crystal's structure or ground state is in some doubt; see the notes after the results.", "structure": {"cell": {"a": 3.17, "b": 9.778, "c": 7.288}, "sites": [["Ca", "4c", 0, 0.2483, 0.25], ["Ir", "4a", 0, 0, 0], ["O", "4c", 0, 0.9217, 0.25], ["O", "8f", 0, 0.3745, 0.5506]], "relaxed_in": "r²SCAN", "starting_structure": "a measured one from the Crystallography Open Database"}, "ground_state": {"method": "r²SCAN", "program": "dft", "energy_above_hull_meV_per_atom": 0, "magnetic_order": "antiferromagnetic", "kind_of_order_is_decided_in_this_method": false}, "notes_on_the_results": {"notes": ["It was stopped before it finished.", "The remaining notes are on the crystal's structure and ground state.", "Learned potentials relaxed some other structures of this formula and put them higher, and DFT didn't calculate them, so one may still be lower.", "The magnetic order is undecided, since the lowest states are too close to rank with confidence.", "Spin–orbit coupling takes the ground state's density of states at the Fermi level from 0.24 to 0.34 per eV per atom."]}, "run_times": {"this_calculation": ["PBEsol single point (20 atoms, 48 k-points, spin-polarised): 17 s on 4 vCPUs (AMD EPYC).", "PBEsol relaxation, 2 runs (20 atoms, spin-polarised): 33 s (192 k-points, 7 steps) and 43 s (480 k-points, 3 steps) on 16 vCPUs (AMD EPYC).", "PBEsol DFPT electron–phonon coupling with its ground state and Boltzmann resistivity, unfinished (20 atoms, 96 k-points, 12-point q-mesh, spin-polarised): 20 h on 60 vCPUs (Intel Xeon).", "Together these used 1200 vCPU-hours."]}}